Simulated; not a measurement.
{"formula": "FePtGaO6", "space_group": "P-31c", "property": "effective masses", "method": {"name": "r²SCAN+U without spin–orbit coupling or phonons, as the bare bands' conductivity masses, averaged over each edge's carriers at 300 K", "program": "The DFT code and BoltzTraP2 26.3.1", "known_error": "We have no test on magnets, whose masses depend strongly on the functional and the U."}, "notes": ["A carrier's mass is the harmonic mean over directions.", "The distance to the next band is the least at one k-point, among the states within 0.1 eV of the edge.", "The moments are held in their order, which a real crystal may have lost at 300 K. Another order, even of nearly the same energy, can halve or double a heavy mass.", "These masses can depend strongly on the U, and with the same U two codes differed by a quarter in one of our tests. Real carriers in such a crystal may hop as small polarons, which are left out.", "Coordinates of k are in the reciprocal axes of the conventional cell.", "The remaining notes are on the crystal's structure and ground state.", "With spin–orbit coupling a gap in r²SCAN+U is usually too narrow, so it needn't be nearer the real one than the gap without.", "The magnetic orders were compared without spin–orbit coupling, which is strong on Pt, and can change which is lowest.", "r²SCAN+U can choose the wrong magnetic order, or give one to a crystal that really has none."], "caution": "Some of these results are doubtful; see the notes after them.", "values": {"electron_mass_mₑ": 2.4, "electron_masses_by_direction_mₑ": {"in the ab plane": 1.8, "along c": 8.1}, "electron_density_of_states_mass_mₑ": 8.8, "effective_density_of_conduction_states_at_300_K_per_cm3": 6.5e+20, "conduction_bottom_at": "near k = (0.13, 0.13, 0.24)", "distance_to_the_next_conduction_band_of_its_spin_eV": 0.0, "hole_mass_mₑ": 2.0, "hole_masses_by_direction_mₑ": {"in the ab plane": 1.9, "along c": 2.4}, "hole_density_of_states_mass_mₑ": 6.3, "effective_density_of_valence_states_at_300_K_per_cm3": 4e+20, "valence_top_at": "near k = (0.33, 0.33, 0.17)", "distance_to_the_next_valence_band_of_its_spin_eV": 0.07}, "structure": {"cell": {"a": 5.024, "c": 8.572}, "sites": [["Fe", "2b", 0, 0, 0], ["Pt", "2c", "1/3", "2/3", 0.25], ["Ga", "2d", "2/3", "1/3", 0.25], ["O", "12i", 0.0009, 0.3424, 0.1281]], "relaxed_in": "r²SCAN+U (U = 2.5 eV on Fe)", "starting_structure": "a calculated one from the Alexandria database"}, "ground_state": {"method": "r²SCAN+U", "program": "dft", "energy_above_hull_meV_per_atom": 143, "magnetic_order": "antiferromagnetic", "kind_of_order_is_decided_in_this_method": false}, "notes_on_the_results": {"notes": ["Spin–orbit coupling, which is left out, takes much of r²SCAN+U's gap, so the real masses may be far from these, and even several times lighter.", "HSE06 puts the conduction bottom near k = (0, 0, 0.11), so the electrons' masses may differ from these.", "The gap of these bands, 0.10 eV, is well under HSE06's, 0.55, but HSE06 can overstate the gaps of such compounds, so either may be the nearer.", "The real crystal may be a metal, without these band edges.", "The remaining notes are on the crystal's structure and ground state.", "In its magnetic order, a distortion shifts atoms by up to 0.06 Å, which is averaged out in the structure that is given.", "The crystal has moments on Pt, which has no U, and in our tests on such compounds so narrow a gap in r²SCAN+U was typically a seventh of HSE06's."]}, "run_times": {"this_property": ["r²SCAN+U single point with band energies, 6 runs (18 atoms, 320 k-points, spin-polarised): from 27 s (bands at 2 k-points) to 72 s (bands at 320 k-points) on 16 vCPUs (AMD EPYC), summing to 5.4 min.", "BoltzTraP2, band interpolation and Boltzmann transport (18 atoms, 10 bands, 570 irreducible k-points): 12 s on 4 vCPUs (Intel Xeon).", "Together these used 88 vCPU-minutes."]}}